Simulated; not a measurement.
{"formula": "KPrF4", "space_group": "Pnma", "property": "electronic permittivity and Born charges", "method": {"name": "HSE06 perturbation theory, with the ions held, on the structure from r²SCAN", "program": "our DFT code", "known_error": "In our tests of HSE06 on 19 crystals without moments, the electronic permittivity was typically 2% from the measured one, and at worst 35% too low, but no tested crystal had 4f in the core."}, "notes": ["The indices and the reflectance, at normal incidence, hold well below the gap and above the vibrations, and the polarisability is by Clausius and Mossotti's relation. A single permittivity is a mean over directions, and the single index and the reflectance follow from the mean electronic permittivity. The principal indices are listed lowest first, and the birefringence is their spread.", "Tensors have x along a and y in the plane of a and b, and a Born tensor is that of the atom at its site's listed position, with a row for each direction of the field. An element's sites are numbered in the structure's order.", "The structure's stability wasn't tested in HSE06.", "The remaining notes are on the crystal's structure and ground state.", "Pr is calculated as trivalent, with its 4f electrons held in the core, so their moment and levels are left out. Its PAW file is pslibrary's, regenerated with an added f projector that was set by agreement with VASP.", "Pr's filled 4f level can really lie above the anions' bands, and narrow the gap greatly.", "The gap in r²SCAN is usually too narrow, unless a real 4f level lies inside it."], "caution": "The crystal's structure or ground state is in some doubt; see the notes after the results.", "structure": {"cell": {"a": 6.257, "b": 3.78, "c": 15.594}, "sites": [["K", "4c", 0.2213, 0.25, 0.203], ["Pr", "4c", 0.2517, 0.25, 0.9386], ["F", "4c", 0.0053, 0.25, 0.0593], ["F", "4c", 0.0886, 0.25, 0.8045], ["F", "4c", 0.1014, 0.25, 0.3646], ["F", "4c", 0.1373, 0.25, 0.5365]], "relaxed_in": "r²SCAN", "starting_structure": "a measured one from the Crystallography Open Database"}, "values": {"electronic_permittivity": 2.25, "refractive_index": 1.5, "principal_refractive_indices": [1.486, 1.495, 1.514], "birefringence": 0.028, "reflectance_below_the_gap": 0.04, "electronic_polarisability_Å3_per_formula_unit": 6.46, "electronic_permittivity_tensor": [[2.24, 0, 0], [0, 2.29, 0], [0, 0, 2.21]], "born_charges_e": [{"site": "K", "mean": 1.21, "tensor": [[1.21, 0, 0.04], [0, 1.09, 0], [0.07, 0, 1.34]]}, {"site": "Pr", "mean": 3.68, "tensor": [[3.63, 0, 0.08], [0, 4.09, 0], [0.09, 0, 3.32]]}, {"site": "F1", "mean": -1.24, "tensor": [[-1.4, 0, 0.29], [0, -1.32, 0], [0.27, 0, -1.02]]}, {"site": "F2", "mean": -1.18, "tensor": [[-1.04, 0, -0.27], [0, -0.99, 0], [-0.28, 0, -1.52]]}, {"site": "F3", "mean": -1.23, "tensor": [[-1.0, 0, -0.2], [0, -1.56, 0], [-0.2, 0, -1.14]]}, {"site": "F4", "mean": -1.23, "tensor": [[-1.4, 0, 0.28], [0, -1.31, 0], [0.28, 0, -0.98]]}]}, "ground_state": {"method": "r²SCAN", "program": "our DFT code", "energy_above_hull_meV_per_atom": 0, "magnetic_order_without_4f_moments": "none"}, "notes_on_the_results": {"notes": ["The remaining notes are on the crystal's structure and ground state.", "Learned potentials relaxed some other structures of this formula and put them higher, and DFT didn't calculate them, so one may still be lower."]}, "run_times": {"this_property": ["Our DFT code, HSE06 single point (24 atoms, 8 k-points): 45 s on 16 vCPUs (Intel Xeon).", "Our DFT code, HSE06 DFPT permittivity and Born charges with their ground state (24 atoms, 8 k-points): 5.0 min on 16 vCPUs (Intel Xeon).", "Together these used 92 vCPU-minutes."]}}